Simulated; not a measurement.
{"formula": "MgMn4O8", "space_group": "R-3m", "property": "magnetocrystalline anisotropy and orbital moments", "method": {"name": "r²SCAN with spin–orbit coupling, in the projected form, by second variation, without the spins' canting", "program": "dft", "known_error": "On insulators with first-row d³ or high-spin d⁵ ions in our tests, it missed the measured anisotropy by up to 0.35 meV per magnetic atom. On eight of those in the DFT code, second variation missed by up to 0.13 meV, which was half of that crystal's measured value, and gave the wrong sign for one with a tiny anisotropy. r²SCAN has no unique form for spins that can tilt. On 60 random magnets with small cells, in the DFT code but with older PAW data and coarser k-meshes, the spin–orbit part in its multicollinear form, which we trust less, differed from the projected form's by a median of 21%, and had the other sign for 6."}, "notes": ["The anisotropy is for 0 K, and includes the dipolar energy. We haven't tested the orbital moments against measurements.", "The remaining notes are on the crystal's structure and ground state.", "In our tests on oxides of divalent Mn or Ni, the gap in r²SCAN with a U was mostly too narrow, by up to 1.8 eV.", "r²SCAN+U can choose the wrong magnetic order, or give one to a crystal that really has none."], "caution": "Some of these results are doubtful; see the notes after them.", "values": {"anisotropy_constant_MJ_per_m3": 0.12, "anisotropy_energy_meV_per_magnetic_atom": 0.028, "easy_axis": "c", "direction_is_clear_of_the_known_error": false, "spin_magnetisation_T": 0.31, "orbital_moments_μB": {"spins along c": {"Mn2": -0.012}, "spins along a": {"Mn2": -0.011}}}, "structure": {"cell": {"a": 5.785, "c": 15.413}, "sites": [["Mg", "3a", 0, 0, 0], ["Mn", "3b", 0, 0, 0.5], ["Mn", "9e", 0.5, 0, 0], ["O", "6c", 0, 0, 0.2702], ["O", "18h", 0.155, 0.845, 0.6014]], "relaxed_in": "r²SCAN+U (U = 1.7 eV on Mn)", "starting_structure": "a calculated one from the Materials Project"}, "ground_state": {"method": "r²SCAN+U", "program": "dft", "energy_above_hull_meV_per_atom": 51, "magnetic_order": "ferrimagnetic"}, "notes_on_the_results": {"notes": ["In the calculated order, spins are parallel out to 2.89 Å, and opposed in all of the Mn1–Mn2 pairs at 3.06 Å. An element's sites are numbered as they come in the structure. The real crystal's pattern can be another.", "Spin–orbit coupling is added to the collinear state by second variation. In r²SCAN the spin moments within atomic spheres are Mn1 −4.21, Mn2 2.53 μB. This calculation leaves out the U, so its moments and gap differ from the ground state's. Without spin–orbit coupling, and on a rough k-mesh, the gap is about 0.8 eV.", "The easy axis comes out as c. Spins at right angles to it, along a, cost 0.0281 meV per magnetic atom more, so K = 0.121 MJ/m³. K is less than semilocal functionals usually miss by in an insulator, so which direction is easier isn't settled.", "In meV per magnetic atom, the energy along a less that along c is made of +0.118 from spin–orbit coupling in second variation and −0.090 from the dipolar fields between the atoms (without a sample's shape). Half the change in each element's spin–orbit energy is Mg +0.000, Mn +0.116, O +0.002. That splits what two elements cause together equally between them, and would add up to the first part if second order were exact.", "Orbital moments are means over a site's atoms, projected on orthogonalised (Löwdin) atomic orbitals, in second variation, and positive where parallel to the atom's spin.", "The anisotropy field 2|K|/M would be 0.97 T and the hardness 1.25, but no field, magnetic hardness or energy product is given as a value, since K's sign isn't settled.", "The dipolar part is summed over the spin density of the run without spin–orbit coupling. It leaves out each atom's field on itself, taking an atom to be all the points that lie nearest to it. With touching spheres as the atoms, it would be −0.089 meV per magnetic atom, in place of −0.090.", "In its projected form, r²SCAN sees the spin density only along the direction that is being tested, so a tilt of the spins away from that direction has no exchange field. Symmetry lets the spins cant when they lie along some of these directions. The projected form leaves out the energy of that canting, which can exceed the whole anisotropy, and reverse its sign. Second variation in the multicollinear form, which includes canting but can also give an ion a false anisotropy, above all one of spin ½, would make the whole energy along a less that along c +0.0326 meV per magnetic atom, in place of +0.0281.", "The finest k-mesh has 800 points, with a smearing of 0.05 eV. The directions are compared by their free energies at that smearing. The PAW data and the cutoff, of 594 eV, are the defaults of the DFT code."]}, "run_times": {"this_property": ["r²SCAN single point, 2 runs (13 atoms, spin-polarised): 13 s (4×4×4 k-mesh) and 13 s (100 k-points) on 4 vCPUs (Intel Xeon).", "NumPy and SciPy, dipolar sum over the spin density: 10 s on 4 vCPUs (Intel Xeon).", "r²SCAN single point with force-theorem magnetic anisotropy, continued from the converged state, 2 runs (13 atoms, 100 k-points, 800-point k-mesh for the non-self-consistent bands, spin-polarised): 2.1 to 2.9 min each on 4 vCPUs (Intel Xeon).", "Together these used 22 vCPU-minutes."]}}